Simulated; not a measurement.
{"formula": "MoGa4", "space_group": "Im-3m", "property": "surface energy and work function", "of": {"face": "(1 1 0)", "termination": "half a plane of Ga, with MoGa2 at 2.06 Å beneath it as cut"}, "method": {"name": "r²SCAN on a slab", "program": "dft", "known_error": "In our r²SCAN tests, work functions were 0.2 eV too low on average and up to 0.7 (37 faces of 16 crystals), and five elements' mean surface energies within 21% of measurement; compounds' are untested."}, "notes": ["The surface stress is rough: in our test on one face of a metal, it went from 0.8 to 1.9 N/m with the mesh and the thickness.", "The cut leaves half of one plane on each side, and a face that ends in a whole plane can have very different values.", "The cut breaks 24.9 Ga–Ga (2.92 Å) and 8.3 Mo–Ga (2.53 Å) bonds per nm², for the two new faces together.", "The slab is bare and stoichiometric. A learned potential (PET-OMat) chose its cut and starting positions, from which r²SCAN relaxed it. A reconstruction may have been missed, and no other thickness was tried."], "caution": "Some of these results are doubtful; see the notes after them.", "values": {"surface_energy_J_per_m2": 1.3, "work_function_eV": 4.52, "tensile_surface_stress_averaged_over_directions_N_per_m": 1.5, "outer_atoms_move_out_from_slab_middle_A": {"Ga": -1.06}}, "structure": {"cell": {"a": 5.835}, "sites": [["Mo", "2a", 0, 0, 0], ["Ga", "8c", 0.25, 0.25, 0.25]], "relaxed_in": "r²SCAN", "starting_structure": "a calculated one, made by putting other elements into a structure from the Materials Project or the Crystallography Open Database and relaxing it with the learned potential PET-OMat", "slab": {"atoms": 20, "thickness_A": 16.5, "surface_cell": {"a": 5.05, "b": 5.05, "gamma": 109.5}}}, "ground_state": {"method": "r²SCAN", "program": "dft", "energy_above_hull_meV_per_atom": 0, "magnetic_order": "none"}, "notes_on_the_results": {"notes": ["Relaxing forms new Ga–Ga bonds of 2.72 Å in place of severed ones.", "It moves Ga atoms by up to 1.7 Å, so the values are of a face that has rearranged, and may no longer end as it was cut.", "Another cut of this face gives 1.5 J/m², as the mean of its two sides.", "The remaining notes are on the crystal's structure and ground state.", "Learned potentials relaxed some other structures of this formula and put them higher, and DFT didn't calculate them, so one may still be lower.", "The ground state's bands, in r²SCAN, touch or overlap only slightly, and that functional can close a real gap."]}, "run_times": {"this_property": ["The learned potential PET-OMat, first guess at the structure, which DFT may not use (5 atoms): 13 s on 4 vCPUs (AMD EPYC).", "The learned potential PET-OMat, screening and relaxations of candidate slabs, 3 runs (at most 112 atoms): from 46 s (1 face) to 3.2 min (7 faces) on 16 vCPUs (AMD EPYC), summing to 5.1 min.", "r²SCAN relaxation in a fixed cell, 5 runs (cell with vacuum): from 23 s (20 atoms, 64 k-points, 4 steps) to 4.8 min (60 atoms, 20 k-points, 9 steps) on 16 vCPUs, summing to 8.6 min.", "r²SCAN single point, 8 runs: from 16 s (20 atoms, 121 k-points, cell with vacuum) to 3.2 min (60 atoms, 42 k-points, cell with vacuum) on 16 vCPUs, summing to 7.8 min.", "r²SCAN single point (5 atoms, 1,936 k-points): 44 s on 4 vCPUs (Intel Xeon).", "Together these used 5.8 vCPU-hours.", "These runs were for 5 cuts of its faces together."]}}